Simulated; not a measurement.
{"formula": "Y2SnC", "space_group": "R-3m", "property": "relaxed structure and formation energy", "method": {"name": "r²SCAN", "program": "dft", "known_error": "On alloys and other crystals with few anions or none in our tests, it missed measured formation enthalpies by 0.05 eV per atom and volumes by 1.5% on average. Its competing phases and elements may have used any of our builds. Put on one zero, their energies agreed within 0.13 meV per atom in nine of ten, but about one magnetic run in fifty ended in another state."}, "notes": ["A learned potential took the relaxation's first steps, and DFT finished it. No distortion of lower symmetry was looked for, except any that an order of spins or orbitals brings, so the crystal may be unstable against one.", "The values with spin–orbit coupling rest on a further run, with no atom moved. All the others leave it out.", "The hull is built from a list of measured and predicted phases of these elements, in the same method. Most of those were relaxed by a learned potential and then loosely by DFT, which in a few left the potential's cell as it was.", "In our tests the cohesive energies of 22 transition metals missed by 0.4 eV per atom on average, and a compound carries its elements' errors in proportion.", "The states at the Fermi level are averaged over about 0.1 eV.", "Our list of phases has no other structure of this formula, so none was compared.", "r²SCAN puts grey tin, the reference for Sn, about 0.1 eV per atom too far below white tin, the metal (against the real difference in Mehl et al., arXiv:2010.07168). So a metal's formation energy can be about 0.1 eV too high for each Sn atom, as our fit to measured intermetallics also finds, with a wide scatter. That changes its energy above the hull only where elemental Sn is a competing phase."], "values": {"formation_energy_eV_per_atom": -0.661, "energy_above_hull_meV_per_atom": 73, "cohesive_energy_eV_per_atom": 5.44, "band_gap_eV": 0.0, "states_at_fermi_level_per_eV_per_atom": 0.27, "unenhanced_sommerfeld_coefficient_mJ_per_K2_per_mol_of_atoms": 0.63, "density_g_per_cm3": 5.7, "volume_Å3_per_atom": 22.48, "magnetic_order": "none", "formation_energy_with_spin_orbit_eV_per_atom": -0.662, "band_gap_with_spin_orbit_eV": 0.0, "states_at_fermi_level_with_spin_orbit_per_eV_per_atom": 0.27, "dimensions_of_bonding": 3, "is_polar": false, "nearest_neighbours_Å": {"Y–C": 2.49, "Y–Sn": 3.33}, "neighbours": {"Y": "3 C at 2.49 Å, 3 Sn at 3.33 Å and 9 Y (3 at 3.41 and 6 at 3.63 Å)", "Sn": "6 Y at 3.33 Å and 6 Sn at 3.63 Å [cuboctahedron]", "C": "6 Y at 2.49 Å [CY₆ octahedron, angles 86 to 94°]"}, "lowest_mixture_of_other_formulas": [{"formula": "Y4Sn2C", "space_group": "I4/mmm", "share_of_atoms": 0.525, "formation_energy_eV_per_atom": -0.835, "structure_is_from": "OQMD"}, {"formula": "Y4C7", "space_group": "P2_1/c", "share_of_atoms": 0.275, "formation_energy_eV_per_atom": -0.451, "structure_is_from": "the Materials Project"}, {"formula": "YSn", "space_group": "Cmcm", "share_of_atoms": 0.2, "formation_energy_eV_per_atom": -0.853, "structure_is_by_analogy": true}], "energy_above_that_mixture_meV_per_atom": 73}, "structure": {"cell": {"a": 3.635, "c": 23.573}, "sites": [["Y", "6c", 0, 0, 0.2236], ["Sn", "3a", 0, 0, 0], ["C", "3b", 0, 0, 0.5]], "relaxed_in": "r²SCAN", "before_relaxation": {"source": "a calculated one from the Alexandria database", "space_group": "R-3m", "cell": {"a": 3.636, "c": 23.777}, "sites": [["Y", "6c", 0, 0, 0.2233], ["Sn", "3a", 0, 0, 0], ["C", "3b", 0, 0, 0.5]]}}, "notes_on_the_results": {"notes": ["Through its 3 C, Y shares edges with 3 Y, and corners with 9 Y (Y–C–Y 94 to 180°). That count leaves out Sn.", "The formation energy is relative to hcp Y (ferromagnetic in r²SCAN, unlike the real metal; the moments lower that metal by about 40 meV per Y atom), grey Sn and graphite.", "No lower state came from starting with parallel spins."]}, "run_times": {"relaxation_and_ground_state": ["The learned potential PET-MAD, first guess at the structure, which DFT may not use (4 atoms): 12 s on 4 vCPUs (AMD EPYC).", "r²SCAN single point, 4 runs (4 atoms): from 7 s (100 k-points, spin-polarised) to 11 s (432 k-points, light settings) on 4 vCPUs (Intel Xeon), summing to 38 s.", "r²SCAN relaxation (4 atoms, 400 k-points, 5 steps): 12 s on 4 vCPUs (Intel Xeon).", "r²SCAN relaxation (4 atoms, 2,700 k-points, 5 steps): 12 s on 16 vCPUs (Intel Xeon).", "r²SCAN single point with band energies (4 atoms, 578 k-points, bands at 267 k-points): 16 s on 4 vCPUs (Intel Xeon).", "r²SCAN single point with density of states (4 atoms, 2,000 k-points): 20 s on 4 vCPUs (Intel Xeon).", "r²SCAN+SOC single point with density of states (4 atoms, 2,000 k-points): 22 s on 16 vCPUs (Intel Xeon).", "Together these used 16 vCPU-minutes."]}}